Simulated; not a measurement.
{"formula": "RbCeIn2Cl6", "space_group": "R3", "property": "refractive index and optical absorption", "method": {"name": "r²SCAN+U by independent particles, moved to HSE06's gap, without excitons, local fields, phonons or spin–orbit coupling", "program": "dft", "known_error": "We have no test on magnets, and in our tests on 54 other crystals with direct gaps over 1.2 eV, it missed the refractive index measured below the gap by 3% on average."}, "notes": ["Spin–orbit coupling, which is left out, splits a partly filled f shell, and may change the gap and this spectrum markedly.", "The onsets share the error of HSE06's gap. We have no test on such magnets, and in our tests on 44 magnetic insulators of 3d metals HSE06 missed the measured gap by 0.7 eV on average.", "Coordinates of k are in the reciprocal axes of the conventional cell.", "The remaining notes are on the crystal's structure and ground state.", "In our tests on UO₂, CeO₂ and CeF₃, the gap in r²SCAN+U was about 1 to 3 eV too narrow (against the measured gaps in Chen and Kaltsoyannis, J. Phys. Chem. C 126, 11426, 2022; Lukens et al., Chemical Science, 2023; and Itoh et al., Journal of Luminescence, 2009).", "r²SCAN+U can choose the wrong magnetic order, or give one to a crystal that really has none."], "caution": "Some of these results are doubtful; see the notes after them.", "values": {"refractive_index_at_long_wavelengths": 1.69, "electronic_permittivity": 2.86, "refractive_index_at_589_nm": 1.72, "refractive_index_at_589_nm_by_polarisation": {"across c": 1.72, "along c": 1.71}, "birefringence_at_long_wavelengths": 0.008, "birefringence_at_589_nm": 0.008, "abbe_number": 36, "onset_of_direct_absorption_at_1_per_μm_eV": 5.24, "onset_above_band_gap_eV": 0.84, "onset_of_direct_absorption_at_10_per_μm_eV": 6.53, "direct_absorption_at_589_nm_per_μm": 0, "efficiency_of_an_ideal_solar_cell_0.5_μm_thick_by_direct_absorption_percent": 0.0}, "structure": {"cell": {"a": 8.03, "c": 19.168}, "sites": [["Rb", "3a", 0, 0, 0], ["Ce", "3a", 0, 0, 0.4839], ["In", "3a", 0, 0, 0.271], ["In", "3a", 0, 0, 0.7797], ["Cl", "9b", 0.0043, 0.2618, 0.3864], ["Cl", "9b", 0.0045, 0.6011, 0.2192]], "relaxed_in": "r²SCAN+U (U = 1 eV on Ce)", "starting_structure": "a calculated one from the Alexandria database"}, "ground_state": {"method": "r²SCAN+U", "program": "dft", "energy_above_hull_meV_per_atom": 54, "magnetic_order": "ferromagnetic", "kind_of_order_is_decided_in_this_method": false}, "notes_on_the_results": {"notes": ["Every transition is moved up by 2.32 eV, which makes the least direct gap 4.49 eV, as in HSE06. The band gap in HSE06 is 4.40 eV, and without a phonon or the flip of a spin nothing is absorbed between the two.", "The transition across r²SCAN+U's least direct gap, at the zone-boundary point k = (0.5, 0, 0.5), is forbidden or nearly so: its Kane energy 2|p|²/m is under 0.01 eV. The first transition at that point whose mean Kane energy is 1 eV or more lies 2.39 eV higher.", "Direct absorption that is under 1 per μm, but can still matter in a thick piece, begins at the least direct gap of 4.49 eV.", "The polarisations' onsets lie close together: their spread, from where one reaches 1 per μm to where all do, is 0.03 eV.", "Up to 11 eV, the mean ε₂, smoothed by 0.1 eV, has peaks of 5.1 at 6.8 eV and 4.5 at 8.9 eV.", "The shift exceeds the gap that it corrects, so the strength of the absorption near the edge is uncertain. Where that absorption is strong, the index is uncertain too, even at long wavelengths. In a magnet one shift for all transitions is crude, and those within an ion's own shell, which colour many such crystals, are missing. r²SCAN+U misplaces the f levels of Ce, so the transitions from or to them are unreliable.", "The remaining notes are on the crystal's structure and ground state.", "The magnetic order is undecided, since the lowest states are too close to rank with confidence. The spins lie 7.9 Å or more apart and hardly couple, so they would be paramagnetic at all but the lowest temperatures."]}, "run_times": {"this_property": ["HSE06 single point with band energies (10 atoms, 3×3×3 k-mesh, bands at 5 k-points, spin-polarised): 5.0 min on 16 vCPUs (Intel Xeon).", "r²SCAN+U single point with independent-particle optics, 2 runs (10 atoms, 128 k-points, spin-polarised): 51 s (1 k-point for the optics, 33 empty bands) and 11 min (73 empty bands, k·p interpolation between the k-points) on 16 vCPUs (Intel Xeon).", "Together these used 4.5 vCPU-hours."]}}